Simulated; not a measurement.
{"material": "P4/mmm Ba₂Nb₅O₉(001) on P-6m2 WC(10-10)", "family": "joints between two conductors", "design": {"substrate": "WC", "film": "Ba2Nb5O9", "fit": 1}, "method": "One abrupt interface between two stoichiometric slabs in vacuum, at 0 K, with the film strained to the substrate. Indices are on the axes of each space group's standard setting. Each crystal was relaxed beforehand in r²SCAN+rVV10 in VASP. The learned potential PET-MAD ranked its faces and endings, and with D3 chose the arrangement, and but for magnetic metals and some other magnets set the film's thinning and inner displacements and each slab's far face, which DFT holds as they are. r²SCAN+rVV10 in our DFT code (PAW, 480 eV, dipole correction) relaxed up to 6 Å on each side of the interface, and the same atoms of each slab alone, for up to three pairs of endings. The values are those of the pair with the highest work of separation less the cost of its two cuts, which is the potential's less what the bare slabs gain in DFT.", "check_against_measurements": {"summary": "The works were compared with published values for 30 pairs. The 6 pairs of solid elements, whose values rest on estimated surface energies, were 0.27 J/m² off (root mean square), but the 24 of a metal on a carbide, nitride or boride, mostly measured as liquid drops and then raised by 28% (the median by which the solid metals' calculated surface energies exceed their liquids' measured surface tensions), were 1.3 J/m² too high on average, and their differences hardly beat predicting none (1.15 against 1.26 J/m²). The work functions of 41 faces, nearly all of elements, were 0.31 eV off, and 0.11 eV too low on average. Works between other compounds, and the distance, are unchecked. About a fifth of the library was added after this comparison: most of its magnets, ordered alloys and semimetals, every crystal of over 24 atoms, and those with Pr, Nd or a noble gas.", "properties": {"work of separation": {"bar": "missed, with an error in a change of 1.18 J/m², against a bar of 0.45 and 1.44 for predicting no change", "least_change_taken_as_resolved": "1.45 J/m²"}, "contact potential": {"bar": "missed, with an error in a change of 0.41 eV, against a bar of 0.30 and 0.82 for predicting no change", "least_change_taken_as_resolved": "0.45 eV"}}}, "warnings": ["Nothing tests how far the two crystals would react in time, or whether this interface could be grown. Other faces, endings or oxygen contents can give very different values."], "substrate": {"formula": "WC", "space_group": "P-6m2", "lattice_lengths_A": [2.905, 2.905, 2.833], "face": "(10-10)", "cells_in_the_ending": 1, "outer_planes_before_relaxing": "C, W at 0.8 Å, C at 2.5 Å", "on_the_relaxed_bare_face": "each element's outermost atom lies at a depth of 0.0 Å for C and 0.6 Å for W", "bare_work_function_eV": 5.49}, "film": {"formula": "Ba2Nb5O9", "space_group": "P4/mmm", "lattice_lengths_A": [4.168, 4.168, 12.203], "face": "(001)", "cells_in_the_ending": 1, "outer_planes_before_relaxing": "NbO₂, Nb₂O at 2.1 Å", "on_the_relaxed_bare_face": "each element's outermost atom lies at a depth of 0.0 Å for O, 0.1 Å for Nb and 6.2 Å for Ba", "note": "The lattice lengths are the unstrained crystal's, and the bare levels the strained film's.", "bare_work_function_eV": 2.76}, "fit": "1 cell of Ba₂Nb₅O₉(001) on 2 of WC(10-10), with [010] along [1-213], in 16.5 Å² and 36 atoms; the film is strained by −1.4% and −3.9% in the plane and +1.9% along its normal", "values": {"work_of_separation_J_per_m2": 2.88, "shortest_distance_across_A": 2.27, "contact_potential_eV": -2.74}, "standard_errors": {}, "definitions": {"work_of_separation_J_per_m2": "The energy to part the interface into two relaxed slabs, with the film still strained.", "shortest_distance_across_A": "The shortest distance between an atom of the substrate and one of the film.", "contact_potential_eV": "The film's work function less the substrate's, on the bare faces that join."}, "search": ["the learned potential PET-MAD, with D3's dispersion, relaxed 32 placings of 2 pairs of endings, and has a work of separation of 2.79 J/m² for this one", "WC ends, before relaxing and in one cell of its face, in C, W at 0.8 Å, C at 2.5 Å", "Ba₂Nb₅O₉ ends, before relaxing and in one cell of its face, in NbO₂, Nb₂O at 2.1 Å"], "other_endings": ["in the same DFT with Ba₂Nb₅O₉ ending in BaO, NbO₂ at 2.1 Å, which ranks 0.89 J/m² behind: contact potential −3.24 eV and work of separation 1.99 J/m², with a bare work function of 2.25 eV for Ba₂Nb₅O₉ and Ba–C nearest across (its joined cell's furthest atom, of Ba, moved 0.27 Å)"], "bonding": "shortest distance across 2.27 Å (Nb–C, the film's atom first); contacts within 1.17 times their covalent radii and 0.7 Å of both atoms' shortest: Nb–C 12.2 per nm² at 2.27 Å", "structure": {"cell_A": [[2.833, 2.905, 0.0], [-2.833, 2.905, 0.0], [0.0, 0.0, 38.4]], "symbols": "W C W C W C W C W C W C W C W C W C W C Ba O Nb O O O Ba O O Nb Nb Nb O Nb O O", "substrate_atoms": 20, "positions_from_the_learned_potential_A": [[2.83, 2.9, 7.46], [1.41, 1.45, 8.18], [-0.0, 1.45, 9.89], [-1.42, 2.9, 10.75], [-0.0, 0.0, 12.42], [1.42, 1.45, 13.26], [0.0, 1.45, 14.94], [-1.42, 2.91, 15.78], [0.0, 0.01, 17.48], [-1.34, 4.36, 18.28], [-0.0, 2.9, 7.46], [1.41, 4.36, 8.18], [-0.0, 4.36, 9.89], [1.41, 2.9, 10.75], [0.0, 2.9, 12.42], [-1.42, 1.45, 13.26], [0.0, 4.36, 14.94], [1.42, 2.9, 15.78], [0.0, 2.89, 17.48], [1.34, 4.36, 18.28], [0.02, 1.45, 30.88], [0.01, 4.35, 30.94], [0.01, 4.35, 28.92], [1.43, 2.9, 28.94], [-1.41, 2.9, 28.94], [0.01, 4.35, 26.93], [0.01, 1.45, 26.79], [1.42, 2.9, 24.85], [-1.41, 2.9, 24.85], [0.01, 4.36, 24.71], [1.43, 2.9, 22.65], [-1.41, 2.91, 22.65], [0.0, 1.45, 22.75], [0.0, 4.36, 20.05], [1.42, 2.9, 20.7], [-1.41, 2.9, 20.7]], "relaxed_positions_A": [[2.83, 2.9, 7.46], [1.41, 1.45, 8.18], [-0.0, 1.45, 9.89], [-1.42, 2.9, 10.75], [0.0, 0.0, 12.42], [1.42, 1.45, 13.26], [0.0, 1.45, 14.93], [-1.42, 2.9, 15.78], [0.0, 0.02, 17.46], [-1.31, 4.36, 18.23], [-0.0, 2.9, 7.46], [1.41, 4.36, 8.18], [-0.0, 4.36, 9.89], [1.41, 2.9, 10.75], [0.0, 2.9, 12.42], [-1.42, 1.45, 13.26], [0.0, 4.36, 14.94], [1.42, 2.9, 15.78], [0.0, 2.89, 17.46], [1.31, 4.36, 18.23], [0.01, 1.46, 30.89], [-0.0, 4.35, 30.96], [0.0, 4.36, 28.94], [1.42, 2.9, 28.96], [-1.41, 2.9, 28.96], [0.0, 4.35, 26.94], [0.01, 1.46, 26.8], [1.42, 2.91, 24.86], [-1.41, 2.9, 24.86], [0.0, 4.36, 24.7], [1.42, 2.9, 22.67], [-1.41, 2.91, 22.67], [0.0, 1.45, 22.67], [0.0, 4.36, 20.08], [1.42, 2.91, 20.69], [-1.41, 2.9, 20.69]], "largest_force_eV_per_A": 0.06}, "run_times": ["structure search with the learned potential PET-MAD and D3 (36 atoms): 105 s on 16 vCPUs (AMD EPYC).", "r²SCAN+rVV10 relaxation of a slab in our DFT code, 3 runs (16 to 36 atoms): 98 to 447 s each on 16 vCPUs (Intel Xeon).", "r²SCAN+rVV10 single point of a slab in our DFT code, 3 runs (16 to 36 atoms): 58 to 159 s each on 16 vCPUs (Intel Xeon).", "r²SCAN+rVV10 relaxation of a slab in our DFT code, 2 runs (20 to 36 atoms): 43 to 198 s each on 16 vCPUs (Intel Xeon).", "r²SCAN+rVV10 single point of a slab in our DFT code, 2 runs (20 to 36 atoms): 25 to 107 s each on 16 vCPUs (Intel Xeon)."]}